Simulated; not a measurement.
{"series": "the step X–H + HF → X–F + H₂ (X is the site's own atom), at the dangling bonds in a stack of SiO₂ on Si(110)", "what_changes": "the site", "about": "These values are gathered from the members' own records, and the series may have further members that aren't given here. A pair of members is compared in the methods that have both. The methods disagree on it if two put it in opposite orders, each by more than any stated margin, and it's otherwise too close to tell if one is within that margin. Signs are counted likewise. A percentage is null where the mean size is within the margin. Agreement between methods doesn't show that they're right.", "quantities": [{"quantity": "the barrier from the start, in eV", "methods_and_checks": ["Plane-wave PAW DFT, with waves that fade out about a cutoff of 510 eV and end at 561, the one k-point (¼, ¼, ¼) and 0.01 eV of Gaussian smearing. A learned potential proposed each route, and r²SCAN and HSE06 each relaxed its ends and its elastic band, unless a member's note says otherwise. The other hybrids are single points on HSE06's path, and the other functionals on r²SCAN's. Each member has its own lowest route, so the partner atoms can differ, as well as what the series changes. A route has a start and an end. Each is this route's own local minimum, with the reactants or the products side by side, and their lowest form can lie well under it. A site alone was relaxed once from the clean stack's structure, with no search for lower forms. Against 10 measured activation energies of H₂'s reaction with dangling bonds and of the H's loss, with zero-point terms, HSE06 was 0.35 eV off on average (16% of their size). That missed our marks, but beat predicting no change between like cases. The others' mean misses were: HISS 0.36 eV (17%), r²SCAN 0.39 eV (18%). At the Si and Ge of a channel, its barriers counted from H₂ in the gas were on average 0.33 eV too low (21%), and its energies to free an H atom 0.48 eV too high (18%). Some of the measured barriers count from H₂ dissolved in the oxide, which could move that first error by 0.1 eV (6%) either way. Those are all in Si, SiGe, SiC or SiO₂, and no other material's, passivant's or step's energy was checked."], "members": [{"member": "a dangling bond on Si, backed by three O, at H127, 4.3 Å into the amorphous SiO₂ from interface 2, Si(110) under SiO₂", "note": "In r²SCAN another route's start, with the reactants placed otherwise, lies 0.34 eV under this one's, so the barrier from there is that much higher.", "HSE06": 1.32, "HISS": 1.45, "r²SCAN": 1.24, "r²SCAN+rVV10": 1.24, "RPBE": 1.19}, {"member": "a dangling bond on Si, backed by two O and one Si, at H123, 1.4 Å into the amorphous SiO₂ from interface 1, Si(110) under SiO₂", "note": "In r²SCAN another route's end, with the products placed otherwise, lies 0.50 eV under this one's, so the barrier from there is that much higher.", "HSE06": 1.55, "HISS": 1.66, "r²SCAN": 1.45, "r²SCAN+rVV10": 1.45, "RPBE": 1.48}], "agreement": {"margin": 0.05, "all methods": {"on_each_member's_sign": {"agree": 2, "disagree": 0}, "on_each_pair's_order": {"agree": 1, "disagree": 0}}, "HISS against HSE06": {"on_each_member's_sign": {"agree": 2, "disagree": 0}, "on_each_pair's_order": {"agree": 1, "disagree": 0}, "mean_difference": 0.12, "mean_absolute_difference_as_percent_of_the_mean_size": 8.4, "mean_absolute_difference_in_changes_between_members_as_percent_of_their_mean_size": 8.7}, "r²SCAN against HSE06": {"on_each_member's_sign": {"agree": 2, "disagree": 0}, "on_each_pair's_order": {"agree": 1, "disagree": 0}, "mean_difference": -0.09, "mean_absolute_difference_as_percent_of_the_mean_size": 6.3, "mean_absolute_difference_in_changes_between_members_as_percent_of_their_mean_size": 8.7}, "r²SCAN+rVV10 against HSE06": {"on_each_member's_sign": {"agree": 2, "disagree": 0}, "on_each_pair's_order": {"agree": 1, "disagree": 0}, "mean_difference": -0.09, "mean_absolute_difference_as_percent_of_the_mean_size": 6.3, "mean_absolute_difference_in_changes_between_members_as_percent_of_their_mean_size": 8.7}, "RPBE against HSE06": {"on_each_member's_sign": {"agree": 2, "disagree": 0}, "on_each_pair's_order": {"agree": 1, "disagree": 0}, "mean_difference": -0.1, "mean_absolute_difference_as_percent_of_the_mean_size": 7.0, "mean_absolute_difference_in_changes_between_members_as_percent_of_their_mean_size": 26.1}}}, {"quantity": "the reverse barrier, in eV", "methods_and_checks": ["Plane-wave PAW DFT, with waves that fade out about a cutoff of 510 eV and end at 561, the one k-point (¼, ¼, ¼) and 0.01 eV of Gaussian smearing. A learned potential proposed each route, and r²SCAN and HSE06 each relaxed its ends and its elastic band, unless a member's note says otherwise. The other hybrids are single points on HSE06's path, and the other functionals on r²SCAN's. Each member has its own lowest route, so the partner atoms can differ, as well as what the series changes. A route has a start and an end. Each is this route's own local minimum, with the reactants or the products side by side, and their lowest form can lie well under it. A site alone was relaxed once from the clean stack's structure, with no search for lower forms. Against 10 measured activation energies of H₂'s reaction with dangling bonds and of the H's loss, with zero-point terms, HSE06 was 0.35 eV off on average (16% of their size). That missed our marks, but beat predicting no change between like cases. The others' mean misses were: HISS 0.36 eV (17%), r²SCAN 0.39 eV (18%). At the Si and Ge of a channel, its barriers counted from H₂ in the gas were on average 0.33 eV too low (21%), and its energies to free an H atom 0.48 eV too high (18%). Some of the measured barriers count from H₂ dissolved in the oxide, which could move that first error by 0.1 eV (6%) either way. Those are all in Si, SiGe, SiC or SiO₂, and no other material's, passivant's or step's energy was checked."], "members": [{"member": "a dangling bond on Si, backed by three O, at H127, 4.3 Å into the amorphous SiO₂ from interface 2, Si(110) under SiO₂", "note": "In r²SCAN another route's start, with the reactants placed otherwise, lies 0.34 eV under this one's, so the barrier from there is that much higher.", "HSE06": 2.6, "HISS": 2.78, "r²SCAN": 2.59, "r²SCAN+rVV10": 2.57, "RPBE": 2.49}, {"member": "a dangling bond on Si, backed by two O and one Si, at H123, 1.4 Å into the amorphous SiO₂ from interface 1, Si(110) under SiO₂", "note": "In r²SCAN another route's end, with the products placed otherwise, lies 0.50 eV under this one's, so the barrier from there is that much higher.", "HSE06": 2.06, "HISS": 2.25, "r²SCAN": 2.06, "r²SCAN+rVV10": 2.06, "RPBE": 1.81}], "agreement": {"margin": 0.05, "all methods": {"on_each_member's_sign": {"agree": 2, "disagree": 0}, "on_each_pair's_order": {"agree": 1, "disagree": 0}}, "HISS against HSE06": {"on_each_member's_sign": {"agree": 2, "disagree": 0}, "on_each_pair's_order": {"agree": 1, "disagree": 0}, "mean_difference": 0.185, "mean_absolute_difference_as_percent_of_the_mean_size": 7.9, "mean_absolute_difference_in_changes_between_members_as_percent_of_their_mean_size": 1.9}, "r²SCAN against HSE06": {"on_each_member's_sign": {"agree": 2, "disagree": 0}, "on_each_pair's_order": {"agree": 1, "disagree": 0}, "mean_difference": -0.005, "mean_absolute_difference_as_percent_of_the_mean_size": 0.2, "mean_absolute_difference_in_changes_between_members_as_percent_of_their_mean_size": 1.9}, "r²SCAN+rVV10 against HSE06": {"on_each_member's_sign": {"agree": 2, "disagree": 0}, "on_each_pair's_order": {"agree": 1, "disagree": 0}, "mean_difference": -0.015, "mean_absolute_difference_as_percent_of_the_mean_size": 0.6, "mean_absolute_difference_in_changes_between_members_as_percent_of_their_mean_size": 5.6}, "RPBE against HSE06": {"on_each_member's_sign": {"agree": 2, "disagree": 0}, "on_each_pair's_order": {"agree": 1, "disagree": 0}, "mean_difference": -0.18, "mean_absolute_difference_as_percent_of_the_mean_size": 7.7, "mean_absolute_difference_in_changes_between_members_as_percent_of_their_mean_size": 25.9}}}, {"quantity": "the reaction energy, in eV", "methods_and_checks": ["Plane-wave PAW DFT, with waves that fade out about a cutoff of 510 eV and end at 561, the one k-point (¼, ¼, ¼) and 0.01 eV of Gaussian smearing. A learned potential proposed each route, and r²SCAN and HSE06 each relaxed its ends and its elastic band, unless a member's note says otherwise. The other hybrids are single points on HSE06's path, and the other functionals on r²SCAN's. Each member has its own lowest route, so the partner atoms can differ, as well as what the series changes. A route has a start and an end. Each is this route's own local minimum, with the reactants or the products side by side, and their lowest form can lie well under it. A site alone was relaxed once from the clean stack's structure, with no search for lower forms. Against 10 measured activation energies of H₂'s reaction with dangling bonds and of the H's loss, with zero-point terms, HSE06 was 0.35 eV off on average (16% of their size). That missed our marks, but beat predicting no change between like cases. The others' mean misses were: HISS 0.36 eV (17%), r²SCAN 0.39 eV (18%). At the Si and Ge of a channel, its barriers counted from H₂ in the gas were on average 0.33 eV too low (21%), and its energies to free an H atom 0.48 eV too high (18%). Some of the measured barriers count from H₂ dissolved in the oxide, which could move that first error by 0.1 eV (6%) either way. Those are all in Si, SiGe, SiC or SiO₂, and no other material's, passivant's or step's energy was checked."], "members": [{"member": "a dangling bond on Si, backed by three O, at H127, 4.3 Å into the amorphous SiO₂ from interface 2, Si(110) under SiO₂", "note": "In r²SCAN another route's start, with the reactants placed otherwise, lies 0.34 eV under this one's, so the barrier from there is that much higher.", "HSE06": -1.28, "HISS": -1.34, "r²SCAN": -1.34, "r²SCAN+rVV10": -1.33, "RPBE": -1.3}, {"member": "a dangling bond on Si, backed by two O and one Si, at H123, 1.4 Å into the amorphous SiO₂ from interface 1, Si(110) under SiO₂", "note": "In r²SCAN another route's end, with the products placed otherwise, lies 0.50 eV under this one's, so the barrier from there is that much higher.", "HSE06": -0.5, "HISS": -0.59, "r²SCAN": -0.61, "r²SCAN+rVV10": -0.61, "RPBE": -0.33}], "agreement": {"margin": 0.05, "all methods": {"on_each_member's_sign": {"agree": 2, "disagree": 0}, "on_each_pair's_order": {"agree": 1, "disagree": 0}}, "HISS against HSE06": {"on_each_member's_sign": {"agree": 2, "disagree": 0}, "on_each_pair's_order": {"agree": 1, "disagree": 0}, "mean_difference": -0.075, "mean_absolute_difference_as_percent_of_the_mean_size": 8.4, "mean_absolute_difference_in_changes_between_members_as_percent_of_their_mean_size": 3.8}, "r²SCAN against HSE06": {"on_each_member's_sign": {"agree": 2, "disagree": 0}, "on_each_pair's_order": {"agree": 1, "disagree": 0}, "mean_difference": -0.085, "mean_absolute_difference_as_percent_of_the_mean_size": 9.6, "mean_absolute_difference_in_changes_between_members_as_percent_of_their_mean_size": 6.4}, "r²SCAN+rVV10 against HSE06": {"on_each_member's_sign": {"agree": 2, "disagree": 0}, "on_each_pair's_order": {"agree": 1, "disagree": 0}, "mean_difference": -0.08, "mean_absolute_difference_as_percent_of_the_mean_size": 9.0, "mean_absolute_difference_in_changes_between_members_as_percent_of_their_mean_size": 7.7}, "RPBE against HSE06": {"on_each_member's_sign": {"agree": 2, "disagree": 0}, "on_each_pair's_order": {"agree": 1, "disagree": 0}, "mean_difference": 0.075, "mean_absolute_difference_as_percent_of_the_mean_size": 10.7, "mean_absolute_difference_in_changes_between_members_as_percent_of_their_mean_size": 24.4}}}, {"quantity": "the top's height over the separated reactants, with the site neutral, any molecule in the gas and any carrier at the band edge of Si, in eV", "methods_and_checks": ["Plane-wave PAW DFT, with waves that fade out about a cutoff of 510 eV and end at 561, the one k-point (¼, ¼, ¼) and 0.01 eV of Gaussian smearing. A learned potential proposed each route, and r²SCAN and HSE06 each relaxed its ends and its elastic band, unless a member's note says otherwise. The other hybrids are single points on HSE06's path, and the other functionals on r²SCAN's. Each member has its own lowest route, so the partner atoms can differ, as well as what the series changes. A route has a start and an end. Each is this route's own local minimum, with the reactants or the products side by side, and their lowest form can lie well under it. A site alone was relaxed once from the clean stack's structure, with no search for lower forms. Against 10 measured activation energies of H₂'s reaction with dangling bonds and of the H's loss, with zero-point terms, HSE06 was 0.35 eV off on average (16% of their size). That missed our marks, but beat predicting no change between like cases. The others' mean misses were: HISS 0.36 eV (17%), r²SCAN 0.39 eV (18%). At the Si and Ge of a channel, its barriers counted from H₂ in the gas were on average 0.33 eV too low (21%), and its energies to free an H atom 0.48 eV too high (18%). Some of the measured barriers count from H₂ dissolved in the oxide, which could move that first error by 0.1 eV (6%) either way. Those are all in Si, SiGe, SiC or SiO₂, and no other material's, passivant's or step's energy was checked."], "members": [{"member": "a dangling bond on Si, backed by three O, at H127, 4.3 Å into the amorphous SiO₂ from interface 2, Si(110) under SiO₂", "note": "In r²SCAN another route's start, with the reactants placed otherwise, lies 0.34 eV under this one's, so the barrier from there is that much higher.", "HSE06": 1.52, "HISS": 1.59, "r²SCAN": 1.25, "r²SCAN+rVV10": 1.09, "RPBE": 1.77}, {"member": "a dangling bond on Si, backed by two O and one Si, at H123, 1.4 Å into the amorphous SiO₂ from interface 1, Si(110) under SiO₂", "note": "In r²SCAN another route's end, with the products placed otherwise, lies 0.50 eV under this one's, so the barrier from there is that much higher.", "HSE06": 1.34, "HISS": 1.4, "r²SCAN": 1.07, "r²SCAN+rVV10": 0.92, "RPBE": 1.57}], "agreement": {"margin": 0.05, "all methods": {"on_each_member's_sign": {"agree": 2, "disagree": 0}, "on_each_pair's_order": {"agree": 1, "disagree": 0}}, "HISS against HSE06": {"on_each_member's_sign": {"agree": 2, "disagree": 0}, "on_each_pair's_order": {"agree": 1, "disagree": 0}, "mean_difference": 0.065, "mean_absolute_difference_as_percent_of_the_mean_size": 4.5, "mean_absolute_difference_in_changes_between_members_as_percent_of_their_mean_size": 5.6}, "r²SCAN against HSE06": {"on_each_member's_sign": {"agree": 2, "disagree": 0}, "on_each_pair's_order": {"agree": 1, "disagree": 0}, "mean_difference": -0.27, "mean_absolute_difference_as_percent_of_the_mean_size": 18.9, "mean_absolute_difference_in_changes_between_members_as_percent_of_their_mean_size": 0.0}, "r²SCAN+rVV10 against HSE06": {"on_each_member's_sign": {"agree": 2, "disagree": 0}, "on_each_pair's_order": {"agree": 1, "disagree": 0}, "mean_difference": -0.425, "mean_absolute_difference_as_percent_of_the_mean_size": 29.7, "mean_absolute_difference_in_changes_between_members_as_percent_of_their_mean_size": 5.6}, "RPBE against HSE06": {"on_each_member's_sign": {"agree": 2, "disagree": 0}, "on_each_pair's_order": {"agree": 1, "disagree": 0}, "mean_difference": 0.24, "mean_absolute_difference_as_percent_of_the_mean_size": 16.8, "mean_absolute_difference_in_changes_between_members_as_percent_of_their_mean_size": 11.1}}}, {"quantity": "the reaction energy between the separated reactants and products, in eV", "methods_and_checks": ["Plane-wave PAW DFT, with waves that fade out about a cutoff of 510 eV and end at 561, the one k-point (¼, ¼, ¼) and 0.01 eV of Gaussian smearing. A learned potential proposed each route, and r²SCAN and HSE06 each relaxed its ends and its elastic band, unless a member's note says otherwise. The other hybrids are single points on HSE06's path, and the other functionals on r²SCAN's. Each member has its own lowest route, so the partner atoms can differ, as well as what the series changes. A route has a start and an end. Each is this route's own local minimum, with the reactants or the products side by side, and their lowest form can lie well under it. A site alone was relaxed once from the clean stack's structure, with no search for lower forms. Against 10 measured activation energies of H₂'s reaction with dangling bonds and of the H's loss, with zero-point terms, HSE06 was 0.35 eV off on average (16% of their size). That missed our marks, but beat predicting no change between like cases. The others' mean misses were: HISS 0.36 eV (17%), r²SCAN 0.39 eV (18%). At the Si and Ge of a channel, its barriers counted from H₂ in the gas were on average 0.33 eV too low (21%), and its energies to free an H atom 0.48 eV too high (18%). Some of the measured barriers count from H₂ dissolved in the oxide, which could move that first error by 0.1 eV (6%) either way. Those are all in Si, SiGe, SiC or SiO₂, and no other material's, passivant's or step's energy was checked."], "members": [{"member": "a dangling bond on Si, backed by three O, at H127, 4.3 Å into the amorphous SiO₂ from interface 2, Si(110) under SiO₂", "note": "In r²SCAN another route's start, with the reactants placed otherwise, lies 0.34 eV under this one's, so the barrier from there is that much higher.", "HSE06": -1.25, "HISS": -1.32, "r²SCAN": -1.45, "r²SCAN+rVV10": -1.49, "RPBE": -1.11}, {"member": "a dangling bond on Si, backed by two O and one Si, at H123, 1.4 Å into the amorphous SiO₂ from interface 1, Si(110) under SiO₂", "note": "In r²SCAN another route's end, with the products placed otherwise, lies 0.50 eV under this one's, so the barrier from there is that much higher.", "HSE06": -1.3, "HISS": -1.37, "r²SCAN": -1.53, "r²SCAN+rVV10": -1.58, "RPBE": -1.18}], "agreement": {"margin": 0.05, "all methods": {"on_each_member's_sign": {"agree": 2, "disagree": 0}, "on_each_pair's_order": {"agree": 0, "disagree": 0, "too_close_to_tell": 1}}, "HISS against HSE06": {"on_each_member's_sign": {"agree": 2, "disagree": 0}, "on_each_pair's_order": {"agree": 0, "disagree": 0, "too_close_to_tell": 1}, "mean_difference": -0.07, "mean_absolute_difference_as_percent_of_the_mean_size": 5.5, "mean_absolute_difference_in_changes_between_members_as_percent_of_their_mean_size": 0.0}, "r²SCAN against HSE06": {"on_each_member's_sign": {"agree": 2, "disagree": 0}, "on_each_pair's_order": {"agree": 0, "disagree": 0, "too_close_to_tell": 1}, "mean_difference": -0.215, "mean_absolute_difference_as_percent_of_the_mean_size": 16.9, "mean_absolute_difference_in_changes_between_members_as_percent_of_their_mean_size": 60.0}, "r²SCAN+rVV10 against HSE06": {"on_each_member's_sign": {"agree": 2, "disagree": 0}, "on_each_pair's_order": {"agree": 0, "disagree": 0, "too_close_to_tell": 1}, "mean_difference": -0.26, "mean_absolute_difference_as_percent_of_the_mean_size": 20.4, "mean_absolute_difference_in_changes_between_members_as_percent_of_their_mean_size": 80.0}, "RPBE against HSE06": {"on_each_member's_sign": {"agree": 2, "disagree": 0}, "on_each_pair's_order": {"agree": 0, "disagree": 0, "too_close_to_tell": 1}, "mean_difference": 0.13, "mean_absolute_difference_as_percent_of_the_mean_size": 10.2, "mean_absolute_difference_in_changes_between_members_as_percent_of_their_mean_size": 40.0}}}]}